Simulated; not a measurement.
{"formula": "URh6In", "space_group": "P4/mmm", "property": "Bader charges", "method": {"name": "r²SCAN, with Bader's analysis of the density", "program": "our DFT code", "known_error": "In our tests on over 100 crystals, our DFT code's and VASP's mean charges of an element differed by 0.01 e in the median, and by about 0.3 e at most, in perchlorates, where our DFT code's match a calculation with all the electrons."}, "notes": ["A Bader charge is not an oxidation state: in a salt it's usually smaller, and in an alloy it also counts how the atoms share the space.", "Our own script averages the atoms' charges, and gives any maximum of the density on a bond between two like atoms of a non-metal or metalloid to those atoms.", "Electrons between the atoms, as in an electride, count as an atom's unless the density has a maximum there.", "The values leave out spin–orbit coupling.", "The remaining notes are on the crystal's structure and ground state.", "DFT can miss strong correlation in the 5f bands of uranium, so the real states at the Fermi level may be quite different."], "structure": {"cell": {"a": 5.586, "c": 3.965}, "sites": [["U", "1a", 0, 0, 0], ["Rh", "2f", 0, 0.5, 0], ["Rh", "4k", 0.245, 0.245, 0.5], ["In", "1c", 0.5, 0.5, 0]], "relaxed_in": "r²SCAN", "starting_structure": "a calculated one from the Alexandria database"}, "values": {"mean_charges_e": {"U": 1.46, "Rh": -0.38, "In": 0.8}, "mean_basin_volumes_Å3": {"U": 16.0, "Rh": 15.6, "In": 14.0}}, "ground_state": {"method": "r²SCAN", "program": "our DFT code", "energy_above_hull_meV_per_atom": 0, "magnetic_order": "none"}, "run_times": {"this_property": ["Our DFT code, r²SCAN single point with Bader charges (8 atoms, 700 k-points): 54 s on 4 vCPUs (Intel Xeon)."]}}